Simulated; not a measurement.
{"formula": "ZnAl2Se4", "space_group": "Pm", "property": "band gap", "method": {"name": "HSE06, without phonons or spin–orbit coupling, but for the values that name the coupling", "program": "dft", "known_error": "In our tests on 150 semiconductors to which it gave 1 to 4 eV, HSE06 missed the measured gap by 0.3 eV on average, and was up to about 1 eV too narrow in ionic ones."}, "caution": "The crystal's structure or ground state is in some doubt; see the notes after the results.", "values": {"band_gap_eV": 2.15, "gap_type": "direct", "valence_top_at": "Γ", "conduction_bottom_at": "Γ", "least_direct_gap_eV": 2.15, "band_gap_with_spin_orbit_eV": 2.14}, "measured": ["Measured on ZnAl2Se4 (I-4): band gap 3.52 eV (13 K, optical energy gap).", "Measured on ZnAl2Se4 (I-4): band gap 3.52 eV (at 13 K, by optical spectroscopy, on a single crystal).", "Measured on ZnAl2Se4 (I-4): band gap 3.5 eV (single crystal, 298 K)."], "structure": {"cell": {"a": 6.404, "b": 3.826, "c": 6.822, "beta": 90.28}, "sites": [["Zn", "1a", 0, 0, 0], ["Al", "1b", 0.0102, 0.5, 0.4813], ["Al", "1b", 0.4619, 0.5, 0.8029], ["Se", "1a", 0.3794, 0, 0.0054], ["Se", "1a", 0.8464, 0, 0.3257], ["Se", "1b", 0.3711, 0.5, 0.4766], ["Se", "1b", 0.854, 0.5, 0.8124]], "relaxed_in": "r²SCAN+rVV10", "starting_structure": "a calculated one from the Materials Project"}, "ground_state": {"method": "r²SCAN+rVV10", "program": "dft", "energy_above_hull_meV_per_atom": 53, "band_gap_eV": 1.67, "magnetic_order": "none"}, "notes_on_the_results": {"notes": ["The gap with spin–orbit coupling is HSE06's, less the 0.01 eV that the coupling takes from the gap in r²SCAN on this structure.", "The remaining notes are on the crystal's structure and ground state.", "The crystal lies 53 meV per atom above another structure of this formula, a measured one (COD 1537366) in space group I-4."]}, "run_times": {"this_property": ["HSE06 single point with band energies (7 atoms, 54 k-points, bands at 5 k-points): 15 s on 16 vCPUs (AMD EPYC).", "r²SCAN single point, 2 runs (7 atoms): 8 s (54 k-points) and 17 s (216 k-points) on 4 vCPUs.", "r²SCAN single point with band energies, 2 runs (7 atoms, 54 k-points): 8 s (bands at 5 k-points) and 25 s (bands at 117 k-points) on 4 vCPUs (AMD EPYC).", "r²SCAN+SOC single point with band energies (7 atoms, 54 k-points, with a search for the band edges over many further k-points): 24 s on 16 vCPUs (AMD EPYC).", "Together these used 14 vCPU-minutes.", "Of these, the runs added for a study of the band edges with spin–orbit coupling (methods run: r²SCAN, r²SCAN+SOC) used 10 vCPU-minutes.", "A calculation may also rest on runs that weren't added for it."]}}